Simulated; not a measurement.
{"series": "on α-cristobalite SiO₂(101) with 4.9 single silanols per nm²: VL₄ binds at O–H and loses L as HL", "what_changes": "the ligand L", "about": "These values are gathered from the members' own records, and the series may have further members that aren't given here. A pair of members is compared in the methods that have both. The methods disagree on it if two put it in opposite orders, each by more than any stated margin, and it's otherwise too close to tell if one is within that margin. Signs are counted likewise. A percentage is null where the mean size is within the margin. Agreement between methods doesn't show that they're right.", "quantities": [{"quantity": "the barrier from the lowest earlier minimum on the surface to the saddle, in eV", "methods_and_checks": [{"for": ["Cl"], "about": "Plane-wave PAW DFT on slabs in the DFT code, with no zero-point terms. A learned potential proposed the structures, r²SCAN+rVV10 converged them, and any other method is a single point on those. This sort of step missed our check against measurements. Against 4 measured apparent activation energies, of silanes with silica's OH and of water with Al–CH₃, with zero-point terms added, r²SCAN+rVV10 was off by 0.27 eV on average (31% of their mean size), and too low in 2. On the same structures the error was 0.26 eV (30%) in HSE06-D3(BJ), 0.28 eV (33%) in rev-vdW-DF2, 0.48 eV (56%) in RPBE. Of 5 differences over 0.3 eV between those cases, r²SCAN+rVV10 had the right sign in 3, and was off by 0.45 eV (55%) on average. One reference was measured in supercritical CO₂, and one is our slope through two measured rates. No barrier of a metal precursor, or on a nitride, was checked. As a rough test of energies, one molecule's ligand exchanges in r²SCAN+rVV10 released this share of a whole cycle's measured heat, which includes the film's condensation: 72% for Al₂O₃. RPBE has no dispersion term, so can put a state that dispersion binds, as it does a large adsorbed molecule, far too high. The methods' agreement is therefore also counted without it. A value “on a cluster” is a hybrid's on the slab, corrected to the named method on a cluster that is cut from it, and so isn't independent of that hybrid's."}, {"for": ["NEtMe", "NMe₂"], "about": "Plane-wave PAW DFT on slabs in the DFT code, with no zero-point terms. A learned potential proposed the structures, r²SCAN+rVV10 converged them, and any other method is a single point on those. This sort of step missed our check against measurements. Against 4 measured apparent activation energies, of silanes with silica's OH and of water with Al–CH₃, with zero-point terms added, r²SCAN+rVV10 was off by 0.27 eV on average (31% of their mean size), and too low in 2. On the same structures the error was 0.26 eV (30%) in HSE06-D3(BJ), 0.28 eV (33%) in rev-vdW-DF2, 0.48 eV (56%) in RPBE. Of 5 differences over 0.3 eV between those cases, r²SCAN+rVV10 had the right sign in 3, and was off by 0.45 eV (55%) on average. One reference was measured in supercritical CO₂, and one is our slope through two measured rates. No barrier of a metal precursor, or on a nitride, was checked. As a rough test of energies, one molecule's ligand exchanges in r²SCAN+rVV10 released this share of a whole cycle's measured heat, which includes the film's condensation: 72% for Al₂O₃. RPBE has no dispersion term, so can put a state that dispersion binds, as it does a large adsorbed molecule, far too high. The methods' agreement is therefore also counted without it."}], "members": [{"member": "Cl", "r²SCAN+rVV10": 0.63, "CCSD(T) on a cluster": 0.73, "HSE06-D3(BJ)": 0.62, "rev-vdW-DF2": 0.6, "RPBE": 0.7, "ωB97M-V on a cluster": 0.73}, {"member": "NEtMe", "note": "Only a later part of the step has a saddle."}, {"member": "NMe₂", "note": "Its own record lists a doubt.", "r²SCAN+rVV10": 0.1, "HSE06-D3(BJ)": 0.11, "rev-vdW-DF2": 0.07, "RPBE": 0.25, "ωB97M-V": 0.13}], "agreement": {"margin": 0.03, "all methods but CCSD(T) on a cluster and RPBE and ωB97M-V on a cluster": {"on_each_member's_sign": {"agree": 2, "disagree": 0}, "on_each_pair's_order": {"agree": 1, "disagree": 0}}, "all methods": {"on_each_member's_sign": {"agree": 2, "disagree": 0}, "on_each_pair's_order": {"agree": 1, "disagree": 0}}, "HSE06-D3(BJ) against r²SCAN+rVV10": {"on_each_member's_sign": {"agree": 2, "disagree": 0}, "on_each_pair's_order": {"agree": 1, "disagree": 0}, "mean_difference": 0.0, "mean_absolute_difference_as_percent_of_the_mean_size": 2.7, "mean_absolute_difference_in_changes_between_members_as_percent_of_their_mean_size": 3.8}, "rev-vdW-DF2 against r²SCAN+rVV10": {"on_each_member's_sign": {"agree": 2, "disagree": 0}, "on_each_pair's_order": {"agree": 1, "disagree": 0}, "mean_difference": -0.03, "mean_absolute_difference_as_percent_of_the_mean_size": 8.2, "mean_absolute_difference_in_changes_between_members_as_percent_of_their_mean_size": 0.0}, "RPBE against r²SCAN+rVV10": {"on_each_member's_sign": {"agree": 2, "disagree": 0}, "on_each_pair's_order": {"agree": 1, "disagree": 0}, "mean_difference": 0.11, "mean_absolute_difference_as_percent_of_the_mean_size": 30.1, "mean_absolute_difference_in_changes_between_members_as_percent_of_their_mean_size": 15.1}}}, {"quantity": "the largest rise on the whole way from the reactants to the products, any desorption included, in eV", "methods_and_checks": [{"for": ["Cl"], "about": "Plane-wave PAW DFT on slabs in the DFT code, with no zero-point terms. A learned potential proposed the structures, r²SCAN+rVV10 converged them, and any other method is a single point on those. This sort of step missed our check against measurements. Against 4 measured apparent activation energies, of silanes with silica's OH and of water with Al–CH₃, with zero-point terms added, r²SCAN+rVV10 was off by 0.27 eV on average (31% of their mean size), and too low in 2. On the same structures the error was 0.26 eV (30%) in HSE06-D3(BJ), 0.28 eV (33%) in rev-vdW-DF2, 0.48 eV (56%) in RPBE. Of 5 differences over 0.3 eV between those cases, r²SCAN+rVV10 had the right sign in 3, and was off by 0.45 eV (55%) on average. One reference was measured in supercritical CO₂, and one is our slope through two measured rates. No barrier of a metal precursor, or on a nitride, was checked. As a rough test of energies, one molecule's ligand exchanges in r²SCAN+rVV10 released this share of a whole cycle's measured heat, which includes the film's condensation: 72% for Al₂O₃. RPBE has no dispersion term, so can put a state that dispersion binds, as it does a large adsorbed molecule, far too high. The methods' agreement is therefore also counted without it. A value “on a cluster” is a hybrid's on the slab, corrected to the named method on a cluster that is cut from it, and so isn't independent of that hybrid's."}, {"for": ["NEtMe", "NMe₂"], "about": "Plane-wave PAW DFT on slabs in the DFT code, with no zero-point terms. A learned potential proposed the structures, r²SCAN+rVV10 converged them, and any other method is a single point on those. This sort of step missed our check against measurements. Against 4 measured apparent activation energies, of silanes with silica's OH and of water with Al–CH₃, with zero-point terms added, r²SCAN+rVV10 was off by 0.27 eV on average (31% of their mean size), and too low in 2. On the same structures the error was 0.26 eV (30%) in HSE06-D3(BJ), 0.28 eV (33%) in rev-vdW-DF2, 0.48 eV (56%) in RPBE. Of 5 differences over 0.3 eV between those cases, r²SCAN+rVV10 had the right sign in 3, and was off by 0.45 eV (55%) on average. One reference was measured in supercritical CO₂, and one is our slope through two measured rates. No barrier of a metal precursor, or on a nitride, was checked. As a rough test of energies, one molecule's ligand exchanges in r²SCAN+rVV10 released this share of a whole cycle's measured heat, which includes the film's condensation: 72% for Al₂O₃. RPBE has no dispersion term, so can put a state that dispersion binds, as it does a large adsorbed molecule, far too high. The methods' agreement is therefore also counted without it."}], "members": [{"member": "Cl", "r²SCAN+rVV10": 0.65, "CCSD(T) on a cluster": 0.73, "HSE06-D3(BJ)": 0.62, "rev-vdW-DF2": 0.6, "RPBE": 0.94, "ωB97M-V on a cluster": 0.73}, {"member": "NEtMe", "note": "Only a later part of the step has a saddle."}, {"member": "NMe₂", "note": "Its own record lists a doubt.", "r²SCAN+rVV10": 0.3, "HSE06-D3(BJ)": 0.11, "rev-vdW-DF2": 0.16, "RPBE": 0.5, "ωB97M-V": 0.28}], "agreement": {"margin": 0.03, "all methods but CCSD(T) on a cluster and RPBE and ωB97M-V on a cluster": {"on_each_member's_sign": {"agree": 2, "disagree": 0}, "on_each_pair's_order": {"agree": 1, "disagree": 0}}, "all methods": {"on_each_member's_sign": {"agree": 2, "disagree": 0}, "on_each_pair's_order": {"agree": 1, "disagree": 0}}, "HSE06-D3(BJ) against r²SCAN+rVV10": {"on_each_member's_sign": {"agree": 2, "disagree": 0}, "on_each_pair's_order": {"agree": 1, "disagree": 0}, "mean_difference": -0.11, "mean_absolute_difference_as_percent_of_the_mean_size": 23.2, "mean_absolute_difference_in_changes_between_members_as_percent_of_their_mean_size": 45.7}, "rev-vdW-DF2 against r²SCAN+rVV10": {"on_each_member's_sign": {"agree": 2, "disagree": 0}, "on_each_pair's_order": {"agree": 1, "disagree": 0}, "mean_difference": -0.095, "mean_absolute_difference_as_percent_of_the_mean_size": 20.0, "mean_absolute_difference_in_changes_between_members_as_percent_of_their_mean_size": 25.7}, "RPBE against r²SCAN+rVV10": {"on_each_member's_sign": {"agree": 2, "disagree": 0}, "on_each_pair's_order": {"agree": 1, "disagree": 0}, "mean_difference": 0.245, "mean_absolute_difference_as_percent_of_the_mean_size": 51.6, "mean_absolute_difference_in_changes_between_members_as_percent_of_their_mean_size": 25.7}}}, {"quantity": "the saddle's energy from the gas, in eV", "methods_and_checks": [{"for": ["Cl"], "about": "Plane-wave PAW DFT on slabs in the DFT code, with no zero-point terms. A learned potential proposed the structures, r²SCAN+rVV10 converged them, and any other method is a single point on those. This sort of step missed our check against measurements. Against 4 measured apparent activation energies, of silanes with silica's OH and of water with Al–CH₃, with zero-point terms added, r²SCAN+rVV10 was off by 0.27 eV on average (31% of their mean size), and too low in 2. On the same structures the error was 0.26 eV (30%) in HSE06-D3(BJ), 0.28 eV (33%) in rev-vdW-DF2, 0.48 eV (56%) in RPBE. Of 5 differences over 0.3 eV between those cases, r²SCAN+rVV10 had the right sign in 3, and was off by 0.45 eV (55%) on average. One reference was measured in supercritical CO₂, and one is our slope through two measured rates. No barrier of a metal precursor, or on a nitride, was checked. As a rough test of energies, one molecule's ligand exchanges in r²SCAN+rVV10 released this share of a whole cycle's measured heat, which includes the film's condensation: 72% for Al₂O₃. RPBE has no dispersion term, so can put a state that dispersion binds, as it does a large adsorbed molecule, far too high. The methods' agreement is therefore also counted without it. A value “on a cluster” is a hybrid's on the slab, corrected to the named method on a cluster that is cut from it, and so isn't independent of that hybrid's."}, {"for": ["NEtMe", "NMe₂"], "about": "Plane-wave PAW DFT on slabs in the DFT code, with no zero-point terms. A learned potential proposed the structures, r²SCAN+rVV10 converged them, and any other method is a single point on those. This sort of step missed our check against measurements. Against 4 measured apparent activation energies, of silanes with silica's OH and of water with Al–CH₃, with zero-point terms added, r²SCAN+rVV10 was off by 0.27 eV on average (31% of their mean size), and too low in 2. On the same structures the error was 0.26 eV (30%) in HSE06-D3(BJ), 0.28 eV (33%) in rev-vdW-DF2, 0.48 eV (56%) in RPBE. Of 5 differences over 0.3 eV between those cases, r²SCAN+rVV10 had the right sign in 3, and was off by 0.45 eV (55%) on average. One reference was measured in supercritical CO₂, and one is our slope through two measured rates. No barrier of a metal precursor, or on a nitride, was checked. As a rough test of energies, one molecule's ligand exchanges in r²SCAN+rVV10 released this share of a whole cycle's measured heat, which includes the film's condensation: 72% for Al₂O₃. RPBE has no dispersion term, so can put a state that dispersion binds, as it does a large adsorbed molecule, far too high. The methods' agreement is therefore also counted without it."}], "members": [{"member": "Cl", "r²SCAN+rVV10": -0.02, "HSE06-D3(BJ)": -0.1, "rev-vdW-DF2": 0.09, "RPBE": 0.94, "ωB97M-V on a cluster": -0.02}, {"member": "NEtMe", "note": "Only a later part of the step has a saddle."}, {"member": "NMe₂", "note": "Its own record lists a doubt.", "r²SCAN+rVV10": -0.88, "HSE06-D3(BJ)": -0.88, "rev-vdW-DF2": -0.8, "RPBE": 0.36, "ωB97M-V": -0.79}], "agreement": {"margin": 0.03, "all methods but RPBE and ωB97M-V on a cluster": {"on_each_member's_sign": {"agree": 1, "disagree": 1}, "on_each_pair's_order": {"agree": 1, "disagree": 0}}, "all methods": {"on_each_member's_sign": {"agree": 0, "disagree": 2}, "on_each_pair's_order": {"agree": 1, "disagree": 0}}, "HSE06-D3(BJ) against r²SCAN+rVV10": {"on_each_member's_sign": {"agree": 1, "disagree": 0, "too_close_to_tell": 1}, "on_each_pair's_order": {"agree": 1, "disagree": 0}, "mean_difference": -0.04, "mean_absolute_difference_as_percent_of_the_mean_size": 8.9, "mean_absolute_difference_in_changes_between_members_as_percent_of_their_mean_size": 9.3}, "rev-vdW-DF2 against r²SCAN+rVV10": {"on_each_member's_sign": {"agree": 1, "disagree": 0, "too_close_to_tell": 1}, "on_each_pair's_order": {"agree": 1, "disagree": 0}, "mean_difference": 0.095, "mean_absolute_difference_as_percent_of_the_mean_size": 21.1, "mean_absolute_difference_in_changes_between_members_as_percent_of_their_mean_size": 3.5}, "RPBE against r²SCAN+rVV10": {"on_each_member's_sign": {"agree": 0, "disagree": 1, "too_close_to_tell": 1}, "on_each_pair's_order": {"agree": 1, "disagree": 0}, "mean_difference": 1.1, "mean_absolute_difference_as_percent_of_the_mean_size": 244.4, "mean_absolute_difference_in_changes_between_members_as_percent_of_their_mean_size": 32.6}}}, {"quantity": "the adsorption energy, in eV", "methods_and_checks": [{"for": ["Cl"], "about": "Plane-wave PAW DFT on slabs in the DFT code, with no zero-point terms. A learned potential proposed the structures, r²SCAN+rVV10 converged them, and any other method is a single point on those. This sort of step missed our check against measurements. Against 4 measured apparent activation energies, of silanes with silica's OH and of water with Al–CH₃, with zero-point terms added, r²SCAN+rVV10 was off by 0.27 eV on average (31% of their mean size), and too low in 2. On the same structures the error was 0.26 eV (30%) in HSE06-D3(BJ), 0.28 eV (33%) in rev-vdW-DF2, 0.48 eV (56%) in RPBE. Of 5 differences over 0.3 eV between those cases, r²SCAN+rVV10 had the right sign in 3, and was off by 0.45 eV (55%) on average. One reference was measured in supercritical CO₂, and one is our slope through two measured rates. No barrier of a metal precursor, or on a nitride, was checked. As a rough test of energies, one molecule's ligand exchanges in r²SCAN+rVV10 released this share of a whole cycle's measured heat, which includes the film's condensation: 72% for Al₂O₃. RPBE has no dispersion term, so can put a state that dispersion binds, as it does a large adsorbed molecule, far too high. The methods' agreement is therefore also counted without it. A value “on a cluster” is a hybrid's on the slab, corrected to the named method on a cluster that is cut from it, and so isn't independent of that hybrid's."}, {"for": ["NEtMe", "NMe₂"], "about": "Plane-wave PAW DFT on slabs in the DFT code, with no zero-point terms. A learned potential proposed the structures, r²SCAN+rVV10 converged them, and any other method is a single point on those. This sort of step missed our check against measurements. Against 4 measured apparent activation energies, of silanes with silica's OH and of water with Al–CH₃, with zero-point terms added, r²SCAN+rVV10 was off by 0.27 eV on average (31% of their mean size), and too low in 2. On the same structures the error was 0.26 eV (30%) in HSE06-D3(BJ), 0.28 eV (33%) in rev-vdW-DF2, 0.48 eV (56%) in RPBE. Of 5 differences over 0.3 eV between those cases, r²SCAN+rVV10 had the right sign in 3, and was off by 0.45 eV (55%) on average. One reference was measured in supercritical CO₂, and one is our slope through two measured rates. No barrier of a metal precursor, or on a nitride, was checked. As a rough test of energies, one molecule's ligand exchanges in r²SCAN+rVV10 released this share of a whole cycle's measured heat, which includes the film's condensation: 72% for Al₂O₃. RPBE has no dispersion term, so can put a state that dispersion binds, as it does a large adsorbed molecule, far too high. The methods' agreement is therefore also counted without it."}], "members": [{"member": "Cl", "r²SCAN+rVV10": -0.65, "HSE06-D3(BJ)": -0.72, "rev-vdW-DF2": -0.51, "RPBE": 0.24, "ωB97M-V on a cluster": -0.75}, {"member": "NEtMe", "note": "Its own record lists a doubt. Its path starts with one bond already parted, for which no saddle was located. Its barrier is out of a deeper well, in which a bond has already changed.", "r²SCAN+rVV10": -1.07, "HSE06-D3(BJ)": -1.08, "rev-vdW-DF2": -0.93, "RPBE": 0.35, "ωB97M-V": -1.04}, {"member": "NMe₂", "note": "Its own record lists a doubt.", "r²SCAN+rVV10": -0.98, "HSE06-D3(BJ)": -0.99, "rev-vdW-DF2": -0.87, "RPBE": 0.12, "ωB97M-V": -0.93}], "agreement": {"margin": 0.03, "all methods but RPBE and ωB97M-V on a cluster": {"on_each_member's_sign": {"agree": 3, "disagree": 0}, "on_each_pair's_order": {"agree": 3, "disagree": 0}}, "all methods": {"on_each_member's_sign": {"agree": 0, "disagree": 3}, "on_each_pair's_order": {"agree": 1, "disagree": 2}}, "HSE06-D3(BJ) against r²SCAN+rVV10": {"on_each_member's_sign": {"agree": 3, "disagree": 0}, "on_each_pair's_order": {"agree": 3, "disagree": 0}, "mean_difference": -0.03, "mean_absolute_difference_as_percent_of_the_mean_size": 3.3, "mean_absolute_difference_in_changes_between_members_as_percent_of_their_mean_size": 14.3}, "rev-vdW-DF2 against r²SCAN+rVV10": {"on_each_member's_sign": {"agree": 3, "disagree": 0}, "on_each_pair's_order": {"agree": 3, "disagree": 0}, "mean_difference": 0.13, "mean_absolute_difference_as_percent_of_the_mean_size": 14.4, "mean_absolute_difference_in_changes_between_members_as_percent_of_their_mean_size": 7.1}, "ωB97M-V against r²SCAN+rVV10": {"on_each_member's_sign": {"agree": 2, "disagree": 0}, "on_each_pair's_order": {"agree": 1, "disagree": 0}, "mean_difference": 0.04, "mean_absolute_difference_as_percent_of_the_mean_size": 3.9, "mean_absolute_difference_in_changes_between_members_as_percent_of_their_mean_size": 22.2}, "RPBE against r²SCAN+rVV10": {"on_each_member's_sign": {"agree": 0, "disagree": 3}, "on_each_pair's_order": {"agree": 1, "disagree": 2}, "mean_difference": 1.14, "mean_absolute_difference_as_percent_of_the_mean_size": 126.3, "mean_absolute_difference_in_changes_between_members_as_percent_of_their_mean_size": 126.2}}}, {"quantity": "the reaction energy, in eV", "methods_and_checks": [{"for": ["Cl"], "about": "Plane-wave PAW DFT on slabs in the DFT code, with no zero-point terms. A learned potential proposed the structures, r²SCAN+rVV10 converged them, and any other method is a single point on those. This sort of step missed our check against measurements. Against 4 measured apparent activation energies, of silanes with silica's OH and of water with Al–CH₃, with zero-point terms added, r²SCAN+rVV10 was off by 0.27 eV on average (31% of their mean size), and too low in 2. On the same structures the error was 0.26 eV (30%) in HSE06-D3(BJ), 0.28 eV (33%) in rev-vdW-DF2, 0.48 eV (56%) in RPBE. Of 5 differences over 0.3 eV between those cases, r²SCAN+rVV10 had the right sign in 3, and was off by 0.45 eV (55%) on average. One reference was measured in supercritical CO₂, and one is our slope through two measured rates. No barrier of a metal precursor, or on a nitride, was checked. As a rough test of energies, one molecule's ligand exchanges in r²SCAN+rVV10 released this share of a whole cycle's measured heat, which includes the film's condensation: 72% for Al₂O₃. RPBE has no dispersion term, so can put a state that dispersion binds, as it does a large adsorbed molecule, far too high. The methods' agreement is therefore also counted without it. A value “on a cluster” is a hybrid's on the slab, corrected to the named method on a cluster that is cut from it, and so isn't independent of that hybrid's."}, {"for": ["NEtMe", "NMe₂"], "about": "Plane-wave PAW DFT on slabs in the DFT code, with no zero-point terms. A learned potential proposed the structures, r²SCAN+rVV10 converged them, and any other method is a single point on those. This sort of step missed our check against measurements. Against 4 measured apparent activation energies, of silanes with silica's OH and of water with Al–CH₃, with zero-point terms added, r²SCAN+rVV10 was off by 0.27 eV on average (31% of their mean size), and too low in 2. On the same structures the error was 0.26 eV (30%) in HSE06-D3(BJ), 0.28 eV (33%) in rev-vdW-DF2, 0.48 eV (56%) in RPBE. Of 5 differences over 0.3 eV between those cases, r²SCAN+rVV10 had the right sign in 3, and was off by 0.45 eV (55%) on average. One reference was measured in supercritical CO₂, and one is our slope through two measured rates. No barrier of a metal precursor, or on a nitride, was checked. As a rough test of energies, one molecule's ligand exchanges in r²SCAN+rVV10 released this share of a whole cycle's measured heat, which includes the film's condensation: 72% for Al₂O₃. RPBE has no dispersion term, so can put a state that dispersion binds, as it does a large adsorbed molecule, far too high. The methods' agreement is therefore also counted without it."}], "members": [{"member": "Cl", "note": "In RPBE another of its products lies lower.", "r²SCAN+rVV10": -0.23, "HSE06-D3(BJ)": -0.33, "rev-vdW-DF2": -0.1, "RPBE": 0.5}, {"member": "NEtMe", "note": "Its own record lists a doubt. Its barrier is out of a deeper well, in which a bond has already changed.", "r²SCAN+rVV10": -1.45, "HSE06-D3(BJ)": -1.53, "rev-vdW-DF2": -1.31, "RPBE": -0.43, "ωB97M-V": -1.47}, {"member": "NMe₂", "note": "Its own record lists a doubt. In RPBE another of its products lies lower.", "r²SCAN+rVV10": -1.29, "HSE06-D3(BJ)": -1.4, "rev-vdW-DF2": -1.19, "RPBE": -0.46, "ωB97M-V": -1.32}], "agreement": {"margin": 0.03, "all methods but RPBE": {"on_each_member's_sign": {"agree": 3, "disagree": 0}, "on_each_pair's_order": {"agree": 3, "disagree": 0}}, "all methods": {"on_each_member's_sign": {"agree": 2, "disagree": 1}, "on_each_pair's_order": {"agree": 2, "disagree": 0, "too_close_to_tell": 1}}, "HSE06-D3(BJ) against r²SCAN+rVV10": {"on_each_member's_sign": {"agree": 3, "disagree": 0}, "on_each_pair's_order": {"agree": 3, "disagree": 0}, "mean_difference": -0.0967, "mean_absolute_difference_as_percent_of_the_mean_size": 9.8, "mean_absolute_difference_in_changes_between_members_as_percent_of_their_mean_size": 2.5}, "rev-vdW-DF2 against r²SCAN+rVV10": {"on_each_member's_sign": {"agree": 3, "disagree": 0}, "on_each_pair's_order": {"agree": 3, "disagree": 0}, "mean_difference": 0.123, "mean_absolute_difference_as_percent_of_the_mean_size": 12.5, "mean_absolute_difference_in_changes_between_members_as_percent_of_their_mean_size": 3.3}, "ωB97M-V against r²SCAN+rVV10": {"on_each_member's_sign": {"agree": 2, "disagree": 0}, "on_each_pair's_order": {"agree": 1, "disagree": 0}, "mean_difference": -0.025, "mean_absolute_difference_as_percent_of_the_mean_size": 1.8, "mean_absolute_difference_in_changes_between_members_as_percent_of_their_mean_size": 6.3}, "RPBE against r²SCAN+rVV10": {"on_each_member's_sign": {"agree": 2, "disagree": 1}, "on_each_pair's_order": {"agree": 2, "disagree": 0, "too_close_to_tell": 1}, "mean_difference": 0.86, "mean_absolute_difference_as_percent_of_the_mean_size": 86.9, "mean_absolute_difference_in_changes_between_members_as_percent_of_their_mean_size": 23.8}}}]}